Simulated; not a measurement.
{"formula": "Ba2GeO2S2", "space_group": "P2_1/m", "property": "Seebeck coefficient against doping and temperature", "of": {"carriers": "holes"}, "method": {"name": "Boltzmann equation at a constant relaxation time, on HSE06's bands with spin–orbit coupling, as our own script fitted them to its levels and r²SCAN's", "program": "The DFT code and BoltzTraP2 26.3.1", "known_error": "In our only tests with gaps over 1 eV in r²SCAN, on three oxides and TiCoSb, whose gaps reach 2.2 eV, it fell short of all 14 measured coefficients, typically by a third."}, "notes": ["BoltzTraP2 interpolated the bands from 424 k-points that symmetry leaves distinct, and misses further points near the edges by about 1 meV.", "Each mass is that of one parabolic band with as many holes and the same conductivity or Seebeck coefficient.", "While one sign of carrier conducts, the coefficient depends on how the relaxation time changes with energy, and not on its length. The second set of values has scattering in proportion to the density of states, which in doped crystals missed measurements by more, nearly always falling short, and sometimes had the wrong sign.", "The highest power factor is sought among the dopings of 10¹⁷ to 10²¹ per cm³ that give the coefficient the carriers' own sign, and leave the Fermi level within 0.5 eV of the gap.", "Doping only moves the Fermi level in the static crystal's bands, which is crude at 10²¹ per cm³. Phonon drag and polarons are left out, and whether the crystal can be so doped or so heated isn't calculated.", "The remaining notes are on the crystal's structure and ground state.", "The gap in r²SCAN is typically 20 to 30% too narrow, by our tests."], "caution": "Some of these results are doubtful; see the notes after them.", "values": {"net_doping_per_cm3": [1e+18, 1e+19, 1e+20, 1e+21], "seebeck_coefficient_microvolt_per_K": {"300 K": [626, 428, 231, 51], "600 K": [683, 485, 286, 90], "900 K": [714, 516, 317, 120]}, "seebeck_coefficient_with_scattering_by_density_of_states_microvolt_per_K": {"300 K": [601, 404, 214, 50], "600 K": [672, 474, 276, 83], "900 K": [702, 503, 305, 103]}, "seebeck_coefficient_by_axis_microvolt_per_K": {"best conducting": {"300 K": [626, 428, 231, 55], "600 K": [685, 486, 288, 92], "900 K": [714, 516, 317, 117]}, "second": {"300 K": [627, 428, 232, 24], "600 K": [672, 474, 274, 74], "900 K": [715, 517, 319, 140]}, "third": {"300 K": [532, 334, 137, 83], "600 K": [644, 448, 259, 164], "900 K": [798, 602, 414, 292]}}, "conductivity_over_relaxation_time_1e18_per_ohm_m_s": {"300 K": [0.022, 0.22, 2.1, 18], "600 K": [0.019, 0.19, 1.9, 16], "900 K": [0.017, 0.17, 1.7, 15]}, "conductivity_over_relaxation_time_by_axis_1e18_per_ohm_m_s": {"best conducting": {"300 K": [0.056, 0.56, 5.5, 48], "600 K": [0.05, 0.5, 5.0, 44], "900 K": [0.045, 0.45, 4.4, 39]}, "second": {"300 K": [0.0084, 0.084, 0.83, 6.7], "600 K": [0.0072, 0.072, 0.7, 5.3], "900 K": [0.0061, 0.061, 0.6, 5.0]}, "third": {"300 K": [0.00023, 0.0022, 0.017, 0.058], "600 K": [0.00011, 0.0011, 0.01, 0.075], "900 K": [0.00011, 0.0011, 0.011, 0.11]}}, "fermi_level_below_the_valence_band_top_eV": {"300 K": [-0.13, -0.07, 0.0, 0.12], "600 K": [-0.31, -0.19, -0.06, 0.12], "900 K": [-0.5, -0.32, -0.13, 0.09]}, "conductivity_mass_in_electron_masses": {"300 K": [1.3, 1.3, 1.3, 1.5], "600 K": [1.5, 1.5, 1.5, 1.7], "900 K": [1.7, 1.7, 1.7, 1.9]}, "seebeck_mass_in_electron_masses": {"300 K": [2.8, 2.8, 2.7, 1.7], "600 K": [2.2, 2.2, 2.1, 1.6], "900 K": [1.8, 1.8, 1.8, 1.5]}, "highest_power_factor_over_relaxation_time_1e10_W_per_m_K2_s": {"300 K": 13, "600 K": 20, "900 K": 25}, "doping_at_that_power_factor_per_cm3": {"300 K": 2e+20, "600 K": 3e+20, "900 K": 5e+20}, "seebeck_coefficient_at_that_power_factor_microvolt_per_K": {"300 K": 171, "600 K": 181, "900 K": 185}, "gap_of_these_bands_eV": 4.0}, "structure": {"cell": {"a": 6.651, "b": 6.207, "c": 8.037, "beta": 107.91}, "sites": [["Ba", "2e", 0.1878, 0.25, 0.0347], ["Ba", "2e", 0.2089, 0.25, 0.5516], ["Ge", "2e", 0.7728, 0.25, 0.1984], ["O", "4f", 0.0546, 0.5249, 0.7537], ["S", "2e", 0.5955, 0.25, 0.3875], ["S", "2e", 0.6207, 0.25, 0.914]], "relaxed_in": "r²SCAN", "starting_structure": "a calculated one from the Open Quantum Materials Database"}, "ground_state": {"method": "r²SCAN", "program": "dft", "energy_above_hull_meV_per_atom": 16, "magnetic_order": "none"}, "notes_on_the_results": {"notes": ["The bands are r²SCAN's, corrected by a fit to HSE06's own levels at 38 k-points. Near the edges the fit misses a point that is left out of it by about 2 meV, on average.", "The bands have a gap of 4.00 eV, against a gap of 3.30 eV in r²SCAN with spin–orbit coupling.", "Within 0.3 eV of their top, the valence bands have maxima at Γ (one valley) and at the zone-boundary point k = (0, 0, 0.5) (one valley, 0.26 eV lower). Here k is in the reciprocal axes of the conventional cell. Valleys with a barrier of under 15 meV between them count as one.", "The values without an axis are for grains of all orientations side by side. In so low a symmetry the axes are the conductivity's principal ones, which are found anew at each doping and temperature. It can conduct under 5% as well along the third as it does at best, so the coefficient there is of little use."]}, "run_times": {"this_property": ["r²SCAN+SOC single point with band energies, 7 runs (14 atoms, 30 k-points): from 16 s (bands at 8 k-points) to 36 s (bands at 106 k-points) on 16 vCPUs, summing to 3.0 min.", "Gaussian-process model of a hybrid's correction to the bands, 3 runs: 2 s each on 4 vCPUs (AMD EPYC), summing to 6 s.", "HSE06+SOC single point with band energies, 2 runs (14 atoms, 18 k-points, light settings): 91 s (bands at 18 k-points) and 2.4 min (bands at 12 k-points) on 16 vCPUs.", "BoltzTraP2, band interpolation and Boltzmann transport (14 atoms, 10 bands, 424 irreducible k-points): 5 s on 4 vCPUs (AMD EPYC).", "BoltzTraP2, band interpolation and search for valleys (14 atoms, 10 bands, 424 irreducible k-points): 3 s on 4 vCPUs (AMD EPYC).", "Together these used 1.9 vCPU-hours."]}}